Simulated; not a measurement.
{"formula": "RbK3Tl4Br8", "space_group": "R-3m", "property": "spin–orbit splittings at the band edges", "method": {"name": "r²SCAN with spin–orbit coupling", "program": "dft", "known_error": "In our tests on 11 semiconductors with no atom heavier than tellurium, r²SCAN's split-off energies were typically 5% under the measured ones (in Carrier and Wei, arXiv:cond-mat/0403409), while its gaps are usually too narrow, and its spin splittings have had only one test against measurement (Sakano et al., arXiv:1205.3005)."}, "notes": ["The bands, and so the gap, were made self-consistent with spin–orbit coupling, with no atom moved.", "The crystal has an inversion, which with time reversal keeps every level twofold, so no band's spins are split.", "Coordinates of k are in the reciprocal axes of the conventional cell.", "The remaining notes are on the crystal's structure and ground state.", "Without spin–orbit coupling, the gap in r²SCAN+rVV10 of a halide of Tl or Pb is typically about 10% too narrow.", "With spin–orbit coupling a gap in r²SCAN+rVV10 is usually too narrow, so it needn't be nearer the real one than the gap without."], "values": {"r²SCAN_gap_without_the_coupling_eV": 3.6, "r²SCAN_gap_with_the_coupling_eV": 3.38, "valence_top_at": "zone-boundary point k = (0, 0, 1.5)", "conduction_bottom_at": "zone-boundary point k = (0, 0, 1.5)", "valence_spin_splitting_meV": 0, "valence_spin_splitting_coefficient_α_eV_Å": 0, "conduction_spin_splitting_meV": 0, "conduction_spin_splitting_coefficient_α_eV_Å": 0}, "structure": {"cell": {"a": 9.328, "c": 23.074}, "sites": [["Rb", "3a", 0, 0, 0], ["K", "9e", 0.5, 0, 0], ["Tl", "3b", 0, 0, 0.5], ["Tl", "9d", 0.5, 0, 0.5], ["Br", "6c", 0, 0, 0.2522], ["Br", "18h", 0.1638, 0.8362, 0.5842]], "relaxed_in": "r²SCAN+rVV10", "starting_structure": "a calculated one from the Alexandria database"}, "ground_state": {"method": "r²SCAN+rVV10", "program": "dft", "energy_above_hull_meV_per_atom": 22, "magnetic_order": "none"}, "notes_on_the_results": {"notes": ["Without the coupling, neither edge is a threefold level that lies clear of the other bands, so no split-off energy is given."]}, "run_times": {"this_property": ["r²SCAN single point, 2 runs (16 atoms): 5 s (16 k-points) and 26 s (4×4×4 k-mesh) on 4 vCPUs.", "r²SCAN single point with band energies (16 atoms, 16 k-points, bands at 30 k-points): 6 s on 16 vCPUs (AMD EPYC).", "r²SCAN single point with band energies (16 atoms, 16 k-points, bands at 3 k-points): 19 s on 4 vCPUs (Intel Xeon).", "r²SCAN+SOC single point with band energies (16 atoms, 16 k-points, with a search for the band edges over many further k-points): 13 s on 16 vCPUs (AMD EPYC).", "Together these used 8.4 vCPU-minutes."]}}